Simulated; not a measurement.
{"formula": "Cu3Ag", "space_group": "P2_1/m", "property": "optical response and colour of a metal", "method": {"name": "r²SCAN", "program": "dft", "known_error": "In our tests on 21 metals, its reflectance near 633 nm missed the measured one by 4 percentage points in the median, but by 19 to 28 in copper, TiN and AuAl₂, and in an earlier test by 38 in VN."}, "notes": ["The spectrum is that of independent particles, without local fields or spin–orbit coupling. The free electrons' damping isn't calculated, but taken as 0.1 eV. The transitions between bands are smeared by 0.1 eV, and their lifetimes, which would smooth peaks and dips, are left out.", "A reflectance is a flat surface's at normal incidence, and the colour is that of its mirror reflection in daylight. They and ε are means over polarisations. The film is free-standing and has that mean ε, and the sunlight is AM1.5G. The sphere is far smaller than the wavelength, and a value for a range is a mean over photon energy.", "r²SCAN puts the filled d bands of Cu and Ag too high, so any transitions from them begin too low, in a true metal by some tenths of an eV.", "The lowest plasmon is taken as the first energy at which ε₁ rises through zero with an ε₂ under 2, or under 5 if that zero is sharp."], "caution": "The crystal's structure or ground state is in some doubt; see the notes after the results.", "structure": {"cell": {"a": 5.365, "b": 2.693, "c": 7.191, "beta": 90.62}, "sites": [["Cu", "2e", 0.1101, 0.25, 0.3843], ["Cu", "2e", 0.1231, 0.25, 0.8624], ["Cu", "2e", 0.6361, 0.25, 0.3907], ["Ag", "2e", 0.6322, 0.25, 0.862]], "relaxed_in": "r²SCAN", "starting_structure": "a calculated one from the Open Quantum Materials Database"}, "values": {"unscreened_plasma_energy_of_free_electrons_eV": 8.49, "least_unscreened_plasma_energy_over_polarisations_eV": 8.42, "polarisation_of_plasmon_and_onset": "none, as they are those of the mean ε", "lowest_plasmon_eV": null, "interband_onset_eV": null, "reflectance_percent": {"450 nm": 56, "550 nm": 67, "633 nm": 76, "650 nm": 79}, "permittivity_at_633_nm": {"ε1": -11, "ε2": 6.3}, "interband_ε2": {"0.5 eV": 40, "0.75 eV": 8.5, "1 eV": 3.2, "1.25 eV": 1.6, "1.5 eV": 0.89, "2 eV": 5.7, "3 eV": 6.3, "5 eV": 5.1}, "plasmonic_quality_−ε1/ε2_at_633_nm": 1.7, "colour_CIELAB": {"L*": 86, "a*": 2, "b*": 10, "C*": 11}, "sunlight_absorbed_by_an_opaque_piece_percent": 18, "daylight_through_a_10_nm_film_percent": 44, "width_of_hyperbolic_range_eV": 0.0, "absorption_of_a_small_sphere_in_water_um2_per_um3": {"400 to 700 nm": 30, "700 to 1350 nm": 0.88}, "mean_interband_ε2_from_800_to_2500_nm": 6.9}, "ground_state": {"method": "r²SCAN", "program": "dft", "energy_above_hull_meV_per_atom": 93, "magnetic_order": "none"}, "notes_on_the_results": {"notes": ["The free electrons' plasma energy is 8.49 eV (8.5 at 16° from a, 8.5 along b and 8.4 at 16° from c). The mean ε₁ first rises through zero at 8.52 eV, but with an ε₂ of 2.2 that is too damped to count as a plasmon. With such a loss a zero counts only if its width is under a fifth of its energy, and this one's width is more than that energy. The mean ε has no plasmon up to 24 eV.", "Up to 8 eV, the mean ε₂ of the transitions between bands has local peaks of 6.5 at 2.7 eV and 6.7 at 4.4 eV. It is already over 1 at 0.3 eV, the lowest energy that is looked at, so no onset is given.", "At 633 nm, depending on the polarisation, the reflectance runs from 74 to 77%, a contrast of 3 points.", "Between 0.5 and 5 eV, a small sphere of it in water absorbs with its most prominent peak at 3.68 eV, where its cross-section for each volume is 68 μm² per μm³ and ε is −1.8 + 5.2i for the polarisation that absorbs most. By 5 eV that cross-section has risen further, to 97. The sphere's plasmon needs ε₁ near −3.5 and a small ε₂.", "The remaining notes are on the crystal's structure and ground state.", "Another structure of this formula, one from OQMD in space group P4/nmm, lies 36 meV per atom below the crystal."]}, "run_times": {"this_property": ["r²SCAN single point with independent-particle optics (8 atoms, 528 k-points, 132-point k-mesh for the optics, 114 bands, k·p interpolation between the k-points): 4.0 min on 4 vCPUs (Intel Xeon)."]}}